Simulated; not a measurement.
{"formula": "BaMgSe2", "space_group": "Pnma", "property": "lattice thermal conductivity", "of": {"temperature_K": 600}, "method": {"name": "the phonons' Boltzmann equation with three-phonon, four-phonon and isotope scattering, and wave-like tunnelling between branches, on forces from r²SCAN+rVV10", "program": "The DFT code, phono3py 4.13 and FourPhonon 1.3, with our own scripts for the force constants", "known_error": "In our tests near 300 K, some in PBEsol, crystals that were too anharmonic for this method or had imaginary modes came out at 0.3 to 4 times the measured value."}, "notes": ["The crystal is taken as perfectly ordered, and any mixing of its elements on one kind of site, as in a solid solution, would usually lower the conductivity, and greatly if their masses differ widely.", "An element's sites are numbered in the order in which the structure lists them.", "Wavevectors q are in the reciprocal axes of the conventional cell.", "The remaining notes are on the crystal's structure and ground state.", "The gap in r²SCAN+rVV10 is typically 20 to 30% too narrow, by our tests."], "caution": "Some of these results are doubtful; see the notes after them.", "structure": {"cell": {"a": 7.407, "b": 4.364, "c": 13.894}, "sites": [["Ba", "4c", 0.1197, 0.25, 0.1394], ["Mg", "4c", 0.4067, 0.25, 0.8904], ["Se", "4c", 0.1307, 0.25, 0.7527], ["Se", "4c", 0.2111, 0.25, 0.4756]], "relaxed_in": "r²SCAN+rVV10", "starting_structure": "a calculated one from the Alexandria database"}, "values": {"conductivity_W_per_m_K": null}, "ground_state": {"method": "r²SCAN+rVV10", "program": "dft", "energy_above_hull_meV_per_atom": 24, "magnetic_order": "none"}, "notes_on_the_results": {"notes": ["The conductivity isn't settled, since at 600 K the calculated widths of its phonons are on average 10.4% of their frequencies, and we trust this perturbation theory only up to 8%. Without four-phonon scattering, whose calculated rates are unsure once they are so high, the mean width would be 5.7%. The fitted force constants give no imaginary phonon.", "The solution itself came to 0.72 W/(m K), as a mean over directions. That and the figures below may be far off, and count as no values. In our tests, crystals that were too anharmonic mostly came out at 0.4 to 0.9 times their measured conductivities, but CuI at 4 times. The force constants were fitted to the forces in 86 randomly displaced supercells, with Born charges found by perturbation theory with r²SCAN.", "By direction, the solution came to 0.68 W/(m K) along a, 0.94 along b and 0.56 along c.", "The heat capacity is 1.46 MJ/(m³ K). In displacements as large as classical thermal motion's, the cubic forces are 28% of the harmonic ones. The strongest bonds set that figure, which says little of a loosely held atom. Over all the modes, most of which carry little heat, the phonons' widths are on average 10.4% of their frequencies, and would be 5.7% without four-phonon scattering. Four-phonon collisions make 18% of the scattering of those that carry the heat.", "Half of the heat is carried by phonons below 44 cm⁻¹, and nine tenths below 120, in a spectrum that reaches 320 and whose widest gap runs from 214 to 239. Half is carried by free paths of over 5.3 nm, in modes that hold 1.3% of the heat capacity. Half is carried by phonons that are faster than 2.1 km/s, and half by those that live longer than 2.6 ps. These medians follow whichever modes still carry the heat, so more scattering can raise them.", "By frequency, in steps of 25 cm⁻¹ from zero, the shares of the heat are 24, 33, 22, 5, 7, 2, 1, 0, 0 and 1%, with 5% above 250. By branch, counted from the lowest at each wavevector, the first 6 carry 15, 21, 21, 4, 8 and 4%, and the other 42 together 26%.", "These are the 8 modes with the largest shares of the heat on this mesh of 455 wavevectors, each with its number of equivalent wavevectors, its frequency, speed and lifetime, and their joint share: branch 3 at q = (0, 1/13, 0), ×2, 24 cm⁻¹, 4.0 km/s, 22 ps, 5.6%; branch 3 at q = (1/7, 1/13, 0), ×4, 36 cm⁻¹, 4.0 km/s, 4.9 ps, 2.1%; branch 2 at q = (1/7, 1/13, 1/5), ×8, 24 cm⁻¹, 2.3 km/s, 8.4 ps, 2.1%; branch 3 at q = (0, 1/13, 1/5), ×4, 32 cm⁻¹, 4.0 km/s, 4.9 ps, 2.0%; branch 1 at q = (0, 1/13, 0), ×2, 15 cm⁻¹, 2.5 km/s, 18 ps, 1.8%; branch 2 at q = (1/7, 0, 0), ×2, 16 cm⁻¹, 2.5 km/s, 15 ps, 1.7%; branch 2 at q = (0, 0, 1/5), ×2, 12 cm⁻¹, 2.5 km/s, 22 ps, 1.6%; branch 3 at q = (1/7, 0, 0), ×2, 26 cm⁻¹, 3.9 km/s, 5.8 ps, 1.6%. The modes nearest Γ also stand for the longer waves that the mesh misses, so their shares, and those of the lowest frequencies, depend on the mesh. The four-phonon rates are sampled at random, so the lifetime and share of a mode that is scattered mostly that way can be far off.", "It would be 20% higher without four-phonon scattering, 1% higher with one isotope of each element, and the same by relaxation times, which treat every collision as resisting the flow. Tunnelling between modes gives 32% of it, or 0.23 W/(m K), which is left out of the shares of the heat above. Our own correction for the longest sound waves, which phono3py's mesh samples poorly, gives 8% of the conductivity. In grains of 100 nm, whose walls scatter every phonon, it is 0.66 W/(m K), or 92% as much. That includes 0.23 W/(m K) of tunnelling, which was calculated again with the walls' scattering added to the modes' widths. Of the heat in those grains, tunnelling aside, half is carried below 48 cm⁻¹ and nine tenths below 126, and the lowest three branches carry 53%. With tunnelling, the conductivity within such a grain is 0.64 W/(m K) along a, 0.84 along b and 0.52 along c. Tunnelling isn't calculated again for the mean values without four-phonon scattering and with one isotope of each element, but is held at 0.23 W/(m K).", "By the fitted force constants, the lowest optical mode at Γ is 39 cm⁻¹, moving the atoms mostly along a, with 62% of its kinetic energy on Ba and 31% on Se (30% on Se1); and the lowest mode of the waves that double the cell, at q = (0, 0, 1/2), is 24 cm⁻¹, moving the atoms mostly along a, with 46% of its kinetic energy on Ba and 46% on Se (26% on Se1 and 20% on Se2). Under 40 cm⁻¹ the fit can be off by tens of cm⁻¹, and can hide a weak instability. A mode can be low because its atoms are heavy, so these shares needn't show which atom is held most loosely.", "At 600 K its phonons are strongly damped. Heat then also shifts their frequencies, which is left out, and can change the value by a third or more.", "A separate calculation of its harmonic spectrum, by frozen waves, found no imaginary mode at its own wavevectors."]}, "run_times": {"this_property": ["Drawing of randomly displaced supercells: 2 s on 4 vCPUs (Intel Xeon).", "r²SCAN+rVV10 single point, 90 runs: from 8 s (48 atoms, 4 k-points) to 2.6 min (80 atoms, 12 k-points) on 16 vCPUs, summing to 41 min.", "r²SCAN DFPT permittivity and Born charges with their ground state (16 atoms, 36 k-points, 120-point k-mesh for the density and further k-points of its own for the field's response): 67 s on 16 vCPUs (AMD EPYC).", "phono3py and FourPhonon, phonon Boltzmann transport with three-phonon scattering and randomly sampled four-phonon processes, after a fit of force constants to given forces (16 atoms, 455 three-phonon q-points): 3.9 min on 16 vCPUs (AMD EPYC).", "Together these used 12 vCPU-hours."]}}